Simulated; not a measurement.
{"material": "amorphous SiO₂/largely crystalline HfO₂ with an oxide layer of 50% Rb and 50% Ta", "family": "dipole layers between amorphous silica and largely crystalline hafnia", "design": {"dopant": "Rb", "codopant": "Ta", "share": 50}, "added_cations_1e14_per_cm2": {"Rb": 3.63, "Ta": 3.63}, "method": "Learned potentials made this structure. NEP89 quenched the two films, and PET-MAD relaxed them, and then, with every mass set to 25 u, melted the middle of the stack at 5000 K, held it at 3200 K for 4.5 ps, cooled it to 1400 K in 9 ps and then to 100 K, and relaxed it. r²SCAN at 500 eV (PAW, Γ point, dipole correction) then relaxed it for up to 12 steps, towards 0.12 eV/Å. Atoms tagged 0 stayed where the potentials put them, and those tagged 2 moved as one body. The undoped stacks' and crystalline oxides' values were calculated beforehand in the DFT code, with the same PAW files. A threshold shift is the vacuum step of a blank, which is the same stack with a layer of HfO₂, less this stack's.", "check_against_measurements": "This method missed its check: for six elements, differences between mean shifts were 0.32 V off, where 0.25 was allowed and predicting no change gives 0.44. That supports a large change's direction, and not its size. The other quantities are unchecked. No measured shift was compared for Rb.", "limits": "There is no silicon channel, gate metal or fixed charge, and the layer was put at the interface by hand. The potentials have no explicit long-range electrostatics. PET-MAD's energies favour large dipoles more than r²SCAN's do, so it probably exaggerates differences between layers. The slab's free faces can set its gap. The melt's height is fixed by an assumed volume for each oxide, which the added thickness mostly repeats.", "note": "This is one small glass. Its step scatters from glass to glass by 0.6 to 1.2 V, depending on the layer, so only the mean of many is a prediction. A state's shares are as the DFT code divides it among the atoms, and another division would give other shares.", "zero_of_the_shifts": "The blank only adds HfO₂ to HfO₂, which should shift nothing, yet its vacuum step lies 0.26 ± 0.05 V from that of the stack with no layer, for an unknown cause. So the zero of these shifts is unsure by about that much, and those from the blank were mostly more negative than the measured ones.", "threshold_shift_of_all_cells_V": {"mean": -1.18, "standard_error": 0.084, "cells": 128, "mean_from_the_stack_with_no_layer": -0.916}, "r2SCAN": {"vacuum_step_hafnia_less_silica_eV": -1.993, "slab_gap_eV": 2.403, "highest_filled_state_shares": {"Si": 0.06, "O": 0.92, "Hf": 0.0, "Rb": 0.02, "Ta": 0.0}, "lowest_empty_state_shares": {"Si": 0.0, "O": 0.37, "Hf": 0.14, "Rb": 0.0, "Ta": 0.48}, "threshold_shift_V": 0.513, "largest_force_left_eV_per_angstrom": 0.085, "dopants": {"Rb": {"effective_coordination_number": 5.32, "oxygen_bond_angstrom": 2.93, "share_of_its_oxygens_on_Si": 0.85, "share_of_its_oxygens_on_Hf": 0.4}, "Ta": {"effective_coordination_number": 5.0, "oxygen_bond_angstrom": 1.936, "share_of_its_oxygens_on_Si": 0.15, "share_of_its_oxygens_on_Hf": 0.85}}, "Si_O_Si_bridges": 43, "oxygens_on_one_Si": 10, "O_O_bonds": 0}, "structure_from_the_learned_potentials": {"cell_angstrom": [10.5, 10.5, 30.0], "elements": "Si O Si O O O O O O Si O O Si O O O Si O O O Si O O O Si O O O O O Si O Si Si Si Si Si Si O O O O O Si Si O O O Si O O Si O Si Si O O Si O Si O O O O Si O O O O O Si O O Hf O O O O O O O O Hf Hf O Hf O O Hf O O O O O O O O O Hf Hf Hf Hf Hf Hf Hf O Hf O O O O O Hf Hf Hf Hf O O O Hf O O O Hf O O O Hf O O O O O Hf Hf O O O O Hf O Hf O O O O O O O Rb Rb Ta O O Rb Ta Ta O O O O Rb O Ta", "tags": "00101001100001000111111100000101000011100011011011010110011001000110111021122122111211212121211222121211122111121121221122221122221212211212122111111111111111111111", "positions_angstrom": [[4.132, 8.754, 6.122], [2.688, 8.373, 5.42], [1.239, 0.423, 11.851], [7.721, 10.191, 6.484], [1.855, 1.733, 17.386], [3.812, 10.216, 6.73], [1.936, 1.716, 6.241], [3.817, 3.364, 10.211], [4.287, 9.536, 11.98], [5.612, 3.394, 6.834], [0.353, 2.418, 8.33], [10.269, 0.332, 6.837], [8.254, 7.881, 8.658], [9.371, 3.013, 10.464], [8.756, 3.938, 8.093], [3.432, 5.638, 8.54], [9.342, 2.672, 8.924], [2.13, 1.409, 10.923], [2.899, 7.435, 12.294], [6.249, 3.251, 11.168], [4.151, 8.049, 11.433], [5.719, 5.442, 9.959], [8.376, 2.934, 12.788], [1.4, 6.772, 10.321], [0.407, 1.832, 6.792], [3.043, 1.366, 8.51], [9.001, 9.326, 8.64], [4.945, 4.82, 6.411], [0.233, 7.231, 5.742], [1.824, 0.576, 13.391], [9.237, 6.753, 6.18], [3.704, 7.826, 9.877], [8.638, 3.799, 6.466], [2.546, 6.866, 9.165], [3.883, 5.871, 6.986], [1.753, 7.31, 6.268], [1.342, 7.748, 11.714], [7.124, 3.858, 12.387], [4.765, 0.996, 10.476], [9.83, 2.774, 5.965], [2.514, 5.866, 6.09], [5.71, 3.415, 8.438], [0.446, 3.356, 12.736], [3.195, 1.094, 14.122], [7.04, 8.724, 6.264], [7.438, 5.422, 11.962], [1.321, 9.387, 11.335], [8.46, 1.379, 8.446], [5.358, 3.855, 9.939], [10.196, 0.966, 11.911], [4.424, 7.41, 7.01], [1.296, 5.929, 16.362], [5.634, 8.903, 5.46], [6.655, 6.379, 10.887], [9.813, 2.598, 11.987], [9.16, 6.843, 7.803], [8.917, 5.226, 5.753], [3.424, 1.757, 10.028], [7.776, 7.274, 10.092], [3.354, 1.25, 6.942], [6.888, 8.104, 7.786], [10.371, 5.662, 15.674], [7.098, 3.296, 6.169], [4.581, 2.198, 6.43], [8.854, 0.055, 7.596], [4.38, 1.359, 13.077], [6.709, 0.209, 12.255], [1.863, 7.658, 7.887], [0.227, 7.448, 12.752], [5.615, 7.336, 11.69], [5.205, 0.404, 11.959], [8.114, 7.74, 5.518], [9.257, 1.426, 24.525], [9.05, 6.172, 17.202], [7.673, 4.884, 16.386], [6.448, 1.424, 24.576], [9.258, 4.929, 24.523], [0.919, 6.47, 20.141], [1.518, 3.175, 22.764], [4.014, 8.425, 24.526], [8.227, 8.499, 21.014], [8.33, 7.098, 18.918], [6.932, 8.415, 18.156], [0.052, 10.173, 24.152], [8.083, 7.831, 16.621], [1.566, 4.9, 19.146], [4.008, 1.431, 24.521], [3.144, 6.432, 18.79], [7.886, 1.426, 23.052], [2.803, 4.76, 20.927], [4.05, 6.674, 22.567], [5.707, 10.22, 18.645], [9.264, 8.427, 24.526], [8.162, 2.704, 18.664], [5.383, 8.702, 16.676], [4.005, 4.929, 24.527], [6.447, 4.924, 24.577], [4.043, 3.182, 22.566], [1.535, 1.245, 19.374], [5.302, 6.675, 24.152], [9.415, 6.657, 20.504], [2.637, 4.927, 23.05], [9.298, 3.221, 20.226], [1.645, 8.204, 19.165], [4.529, 6.698, 20.316], [6.768, 3.176, 22.763], [0.055, 6.676, 24.148], [2.842, 1.524, 20.953], [0.15, 8.517, 20.708], [7.963, 1.356, 20.927], [0.538, 9.982, 18.888], [9.294, 3.174, 22.569], [4.187, 7.033, 16.921], [4.131, 10.201, 17.136], [7.885, 4.926, 23.052], [7.018, 1.241, 19.227], [9.297, 10.174, 22.568], [1.199, 4.926, 24.574], [0.723, 6.932, 17.587], [4.42, 10.102, 20.487], [1.198, 1.424, 24.58], [6.455, 8.427, 24.578], [6.772, 10.175, 22.76], [5.298, 3.176, 24.15], [5.504, 8.427, 20.503], [10.354, 1.187, 20.591], [6.773, 6.677, 22.766], [5.305, 10.174, 24.15], [1.522, 10.176, 22.764], [4.048, 10.172, 22.569], [8.238, 10.086, 18.895], [9.298, 6.677, 22.566], [0.781, 3.159, 19.703], [2.641, 8.427, 23.052], [2.634, 1.426, 23.053], [5.318, 1.703, 20.312], [8.406, 4.906, 20.98], [1.524, 6.677, 22.758], [5.508, 6.536, 15.25], [0.048, 3.174, 24.152], [2.904, 8.565, 17.407], [7.89, 8.426, 23.053], [1.205, 8.424, 24.575], [2.986, 8.421, 20.745], [5.6, 6.847, 18.453], [6.231, 4.004, 13.79], [2.948, 2.534, 14.949], [2.607, 6.493, 15.654], [3.318, 3.378, 18.866], [1.024, 8.85, 14.999], [2.684, 4.618, 12.722], [3.235, 2.891, 16.823], [1.793, 4.503, 17.072], [4.591, 4.456, 16.569], [8.208, 8.679, 12.99], [4.208, 3.322, 20.549], [9.489, 9.964, 20.43], [3.48, 0.004, 15.279], [4.667, 1.749, 17.107], [3.155, 10.448, 18.989], [5.356, 4.767, 20.465], [10.148, 2.865, 15.284], [9.85, 4.984, 18.852], [6.063, 4.852, 15.47]]}, "structure_after_r2SCAN": {"cell_angstrom": [10.5, 10.5, 30.0], "elements": "Si O Si O O O O O O Si O O Si O O O Si O O O Si O O O Si O O O O O Si O Si Si Si Si Si Si O O O O O Si Si O O O Si O O Si O Si Si O O Si O Si O O O O Si O O O O O Si O O Hf O O O O O O O O Hf Hf O Hf O O Hf O O O O O O O O O Hf Hf Hf Hf Hf Hf Hf O Hf O O O O O Hf Hf Hf Hf O O O Hf O O O Hf O O O Hf O O O O O Hf Hf O O O O Hf O Hf O O O O O O O Rb Rb Ta O O Rb Ta Ta O O O O Rb O Ta", "tags": "00101001100001000111111100000101000011100011011011010110011001000110111021122122111211212121211222121211122111121121221122221122221212211212122111111111111111111111", "positions_angstrom": [[4.132, 8.754, 6.122], [2.688, 8.373, 5.42], [1.272, 0.33, 11.826], [7.721, 10.191, 6.484], [2.046, 1.456, 17.314], [3.812, 10.216, 6.73], [1.936, 1.716, 6.241], [3.848, 3.307, 10.253], [4.369, 9.485, 11.943], [5.612, 3.394, 6.834], [0.353, 2.418, 8.33], [10.269, 0.332, 6.837], [8.254, 7.881, 8.658], [9.428, 2.986, 10.47], [8.756, 3.938, 8.093], [3.432, 5.638, 8.54], [9.342, 2.672, 8.924], [2.176, 1.316, 10.922], [2.962, 7.395, 12.298], [6.343, 3.157, 11.081], [4.204, 7.997, 11.42], [5.706, 5.397, 9.999], [8.445, 2.85, 12.766], [1.43, 6.719, 10.335], [0.407, 1.832, 6.792], [3.043, 1.366, 8.51], [9.001, 9.326, 8.64], [4.945, 4.82, 6.411], [0.233, 7.231, 5.742], [1.862, 0.414, 13.37], [9.237, 6.753, 6.18], [3.72, 7.809, 9.875], [8.638, 3.799, 6.466], [2.546, 6.866, 9.165], [3.883, 5.871, 6.986], [1.753, 7.31, 6.268], [1.402, 7.674, 11.726], [7.192, 3.749, 12.317], [4.805, 0.929, 10.408], [9.83, 2.774, 5.965], [2.514, 5.866, 6.09], [5.71, 3.415, 8.438], [0.531, 3.197, 12.74], [3.269, 0.901, 14.049], [7.04, 8.724, 6.264], [7.484, 5.331, 11.936], [1.325, 9.295, 11.308], [8.46, 1.379, 8.446], [5.378, 3.808, 9.941], [10.224, 0.868, 11.87], [4.424, 7.41, 7.01], [1.478, 5.645, 16.269], [5.634, 8.903, 5.46], [6.687, 6.315, 10.894], [9.872, 2.508, 11.97], [9.16, 6.843, 7.803], [8.917, 5.226, 5.753], [3.455, 1.707, 10.023], [7.787, 7.236, 10.088], [3.354, 1.25, 6.942], [6.888, 8.104, 7.786], [10.559, 5.364, 15.581], [7.098, 3.296, 6.169], [4.581, 2.198, 6.43], [8.854, 0.055, 7.596], [4.409, 1.279, 12.995], [6.779, 0.237, 12.192], [1.863, 7.658, 7.887], [0.327, 7.334, 12.793], [5.66, 7.28, 11.699], [5.274, 0.358, 11.887], [8.114, 7.74, 5.518], [9.575, 1.095, 24.402], [9.224, 5.855, 17.092], [7.852, 4.574, 16.303], [6.766, 1.092, 24.452], [9.576, 4.597, 24.4], [1.168, 6.133, 20.059], [1.836, 2.844, 22.641], [4.331, 8.093, 24.403], [8.516, 8.173, 20.893], [8.485, 6.725, 18.827], [7.127, 8.096, 18.06], [0.37, 9.842, 24.029], [8.306, 7.536, 16.543], [1.81, 4.582, 19.047], [4.326, 1.1, 24.398], [3.356, 6.133, 18.673], [8.203, 1.094, 22.929], [3.106, 4.462, 20.813], [4.367, 6.343, 22.443], [5.958, 9.94, 18.51], [9.582, 8.095, 24.403], [8.48, 2.349, 18.514], [5.592, 8.424, 16.562], [4.323, 4.597, 24.404], [6.765, 4.593, 24.454], [4.361, 2.85, 22.443], [1.803, 0.938, 19.273], [5.62, 6.344, 24.029], [9.655, 6.324, 20.37], [2.955, 4.595, 22.927], [9.568, 2.892, 20.111], [1.893, 7.864, 19.061], [4.781, 6.372, 20.169], [7.086, 2.844, 22.64], [0.373, 6.344, 24.025], [3.141, 1.196, 20.838], [0.427, 8.184, 20.594], [8.24, 1.052, 20.8], [0.798, 9.669, 18.786], [9.612, 2.843, 22.446], [4.376, 6.748, 16.785], [4.347, 9.92, 16.987], [8.203, 4.594, 22.929], [7.312, 0.919, 19.094], [9.615, 9.842, 22.445], [1.516, 4.594, 24.45], [0.926, 6.651, 17.495], [4.697, 9.797, 20.339], [1.516, 1.093, 24.456], [6.772, 8.095, 24.455], [7.089, 9.843, 22.637], [5.615, 2.844, 24.027], [5.784, 8.106, 20.312], [10.633, 0.859, 20.496], [7.091, 6.345, 22.642], [5.623, 9.842, 24.027], [1.839, 9.844, 22.641], [4.366, 9.841, 22.446], [8.501, 9.751, 18.784], [9.616, 6.345, 22.443], [1.048, 2.85, 19.649], [2.958, 8.095, 22.929], [2.952, 1.094, 22.93], [5.615, 1.402, 20.187], [8.673, 4.567, 20.866], [1.842, 6.346, 22.635], [5.722, 6.271, 15.184], [0.366, 2.843, 24.029], [3.117, 8.288, 17.292], [8.208, 8.094, 22.93], [1.523, 8.092, 24.452], [3.274, 8.099, 20.617], [5.798, 6.516, 18.296], [6.262, 3.81, 13.691], [3.023, 2.325, 14.89], [2.776, 6.218, 15.545], [3.558, 3.061, 18.766], [1.118, 8.649, 15.037], [2.689, 4.575, 12.712], [3.43, 2.621, 16.73], [1.987, 4.228, 16.985], [4.744, 4.202, 16.501], [8.419, 8.782, 12.65], [4.494, 3.005, 20.425], [9.777, 9.637, 20.294], [3.614, -0.228, 15.159], [4.868, 1.47, 16.936], [3.421, 10.162, 18.865], [5.64, 4.446, 20.3], [10.282, 2.564, 15.272], [10.103, 4.669, 18.746], [6.226, 4.574, 15.401]]}, "run_times": ["melt and quench of 2 cells with the learned potential PET-MAD, 64 runs (164 atoms): 2,657 to 6,683 s each on 4 vCPUs (AMD EPYC, Intel Xeon).", "r²SCAN relaxation, 128 runs (164 atoms): 102 to 1,099 s each on 16 vCPUs (AMD EPYC, Intel Xeon).", "HSE06 single point, 4 runs (164 atoms): 450 to 1,037 s each on 16 vCPUs (AMD EPYC, Intel Xeon)."]}